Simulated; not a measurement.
{"formula": "LaBi5O9", "space_group": "Cm", "property": "band gap under pressure", "method": {"name": "r²SCAN+rVV10, from cells of slightly less and more volume with the shape and atoms relaxed, at 0 K", "program": "dft", "known_error": "In our tests of r²SCAN on nine mostly stiff crystals without moments, the gap's dE/d ln V was on average 1.0 eV from the measured one and its dE/dP 7 meV per GPa, though a soft crystal's error per GPa can be many times that."}, "notes": ["The slopes leave out spin–orbit coupling, which can change them.", "The remaining notes are on the crystal's structure and ground state.", "The gap in r²SCAN+rVV10 is typically 20 to 30% too narrow, by our tests."], "caution": "Some of these results are doubtful; see the notes after them.", "structure": {"cell": {"a": 18.381, "b": 3.945, "c": 6.868, "beta": 98.83}, "sites": [["La", "2a", 0, 0, 0], ["Bi", "2a", 0.1603, 0, 0.4191], ["Bi", "2a", 0.3268, 0, 0.0875], ["Bi", "2a", 0.494, 0, 0.5027], ["Bi", "2a", 0.6639, 0, 0.8799], ["Bi", "2a", 0.8231, 0, 0.6035], ["O", "2a", 0.0418, 0, 0.3732], ["O", "2a", 0.133, 0, 0.0575], ["O", "2a", 0.2248, 0, 0.7384], ["O", "2a", 0.3374, 0, 0.4284], ["O", "2a", 0.4417, 0, 0.1295], ["O", "2a", 0.5451, 0, 0.8274], ["O", "2a", 0.6304, 0, 0.541], ["O", "2a", 0.8439, 0, 0.9406], ["O", "2a", 0.9374, 0, 0.6509]], "relaxed_in": "r²SCAN+rVV10", "starting_structure": "a calculated one from the Alexandria database"}, "values": {"gap_slope_with_pressure_meV_per_GPa": null, "gap_slope_with_log_volume_eV": null, "least_direct_gap_slope_with_log_volume_eV": null, "hydrostatic_bulk_modulus_GPa": null}, "ground_state": {"method": "r²SCAN+rVV10", "program": "dft", "energy_above_hull_meV_per_atom": 76, "band_gap_eV": 1.53, "band_gap_with_spin_orbit_eV": 1.47, "magnetic_order": "none"}, "notes_on_the_results": {"notes": ["Under pressure the structure rearranges, with atoms moving by up to 0.45 Å, so the numbers that follow may be far off, and don't count as results. With 2% less and more volume (steps of 0.02 in ln V), and the shape and atoms relaxed, the pressure changes by +1.77 and −1.15 GPa, which is a bulk modulus of 72.8 GPa. Each 1% of volume changes a by 0.53%, b by 0.08% and c by 0.41%, and the angles too. The r²SCAN+rVV10 gap changes by −120 meV when squeezed and by +100 meV when stretched. Those make no single slope. The squeezed side alone gives a dE/d ln V of 6.01 eV and the stretched side 4.98, and neither counts as a result. The least direct gap changes by −120 meV when squeezed and by +100 meV when stretched. Those make no single slope. The squeezed side alone gives a dE/d ln V of 6.01 eV and the stretched side 4.98, and neither counts as a result.", "A small strain leads to a lower energy, so the structure may be unstable, and these results are for it with its symmetry kept."]}, "run_times": {"this_property": ["r²SCAN+rVV10 relaxation in a fixed cell, 9 runs (15 atoms, 160 k-points): from 18 s (1 step) to 1.9 min (13 steps) on 16 vCPUs (AMD EPYC), summing to 9.0 min.", "r²SCAN+rVV10 single point with band energies, 3 runs (15 atoms, bands at 47 k-points): from 10 s (36 k-points) to 15 s (48 k-points) on 16 vCPUs (AMD EPYC), summing to 38 s.", "Together these used 2.6 vCPU-hours."]}}